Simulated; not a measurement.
{"formula": "Pd6AuH3", "space_group": "P1", "property": "electric field gradients and quadrupole couplings", "method": {"name": "r²SCAN", "program": "our DFT code", "known_error": "These runs use's own PAW data, which differ from the ground state's."}, "notes": ["The gradients are for atoms at rest. Vzz is the tensor's principal value of largest size. A coupling is the size of eQVzz/h, for the isotope's tabulated quadrupole moment Q (Stone, IAEA, INDC(NDS)-0833, 2021). A site's number counts its element's sites in the structure's order.", "Spin–orbit coupling is left out, which can move the gradients at and beside Au. In our tests it moved some heavy elements' by next to nothing, and Bi's in Bi₂Se₃ by over half.", "Our tests had no ²H."], "caution": "Some of these results are doubtful; see the notes after them.", "structure": {"cell": {"a": 4.993, "b": 4.938, "c": 5.006, "alpha": 99.54, "beta": 99.35, "gamma": 99.49}, "sites": [["Pd", "1a", 0, 0, 0], ["Pd", "1a", 0.124, 0.2618, 0.5577], ["Pd", "1a", 0.2887, 0.5539, 0.1534], ["Pd", "1a", 0.4076, 0.8514, 0.7077], ["Pd", "1a", 0.7054, 0.404, 0.8436], ["Pd", "1a", 0.8485, 0.6974, 0.4215], ["Au", "1a", 0.5634, 0.1255, 0.2806], ["H", "1a", 0.3597, 0.5124, 0.812], ["H", "1a", 0.7402, 0.7639, 0.7423], ["H", "1a", 0.9684, 0.661, 0.0984]], "relaxed_in": "r²SCAN", "starting_structure": "a calculated one from the Alexandria database"}, "values": {"sites": {"Pd1": {"Vzz_1e21_V_per_m2": -1.88, "asymmetry": 0.83, "isotope": "105Pd", "quadrupole_coupling_size_MHz": 30.0, "highest_NQR_line_MHz": 8.17}, "Pd2": {"Vzz_1e21_V_per_m2": 0.69, "asymmetry": 0.39, "isotope": "105Pd", "quadrupole_coupling_size_MHz": 11.0, "highest_NQR_line_MHz": 3.2}, "Pd3": {"Vzz_1e21_V_per_m2": -0.77, "asymmetry": 0.42, "isotope": "105Pd", "quadrupole_coupling_size_MHz": 12.2, "highest_NQR_line_MHz": 3.55}, "Pd4": {"Vzz_1e21_V_per_m2": -1.83, "asymmetry": 0.75, "isotope": "105Pd", "quadrupole_coupling_size_MHz": 29.1, "highest_NQR_line_MHz": 8.04}, "Pd5": {"Vzz_1e21_V_per_m2": -2.11, "asymmetry": 0.49, "isotope": "105Pd", "quadrupole_coupling_size_MHz": 33.7, "highest_NQR_line_MHz": 9.7}, "Pd6": {"Vzz_1e21_V_per_m2": 0.65, "asymmetry": 0.69, "isotope": "105Pd", "quadrupole_coupling_size_MHz": 10.3, "highest_NQR_line_MHz": 2.87}, "Au": {"Vzz_1e21_V_per_m2": 0.91, "asymmetry": 0.84, "Vzz_axis": "at 76° to its shortest bond (to Pd)", "isotope": "197Au", "quadrupole_coupling_size_MHz": 12.0, "highest_NQR_line_MHz": 6.67}, "H1": {"Vzz_1e21_V_per_m2": 0.22, "asymmetry": 0.85, "isotope": "2H", "quadrupole_coupling_size_MHz": 0.015, "highest_NQR_line_MHz": 0.015}, "H2": {"Vzz_1e21_V_per_m2": -0.3, "asymmetry": 0.11, "isotope": "2H", "quadrupole_coupling_size_MHz": 0.021, "highest_NQR_line_MHz": 0.016}, "H3": {"Vzz_1e21_V_per_m2": 0.11, "asymmetry": 0.82, "isotope": "2H", "quadrupole_coupling_size_MHz": 0.0078, "highest_NQR_line_MHz": 0.0074}}}, "ground_state": {"method": "r²SCAN", "program": "our DFT code", "energy_above_hull_meV_per_atom": 0, "magnetic_order": "none"}, "notes_on_the_results": {"notes": ["At Au, a coarser mesh of k-points changes the gradient by 9%.", "By Löwdin's projections in our DFT code, Au's d orbitals hold 9.74 electrons, and dxy + dx²−y² − (dxz + dyz)/2 − dz² is −0.01, with z along the axis of Vzz. These counts move charge from anions to cations, so they compare only between sites with like neighbours, and to about 0.03 electron. A positive imbalance makes Vzz more positive, but uneven p orbitals, which aren't counted, often outweigh it.", "The gradient at Pd1, Pd2, Pd3, Pd4, Pd5 and Pd6 is what is left of large parts that cancel. In our repeats of gradients over 0.3 × 10²¹ V/m² that passed our other checks, our DFT code's and VASP's sizes differed by over a quarter at 3 of 36 sites of Pd.", "The gradient at Au is less sure than the known error says. Those of linear gold(I) were 11 to 38% too small, and those of square-planar gold(III) up to 1.9 mm/s off, most of all where the measured one is near zero.", "At Pd1, Pd2, Pd3, Pd4, Pd5, Pd6, H1, H2 and H3, a coarser mesh of k-points may change the gradient by up to a quarter, or by 0.04 × 10²¹ V/m² where it is small.", "Where the asymmetry is near 1, Vzz's sign and axis say little."]}, "run_times": {"this_property": ["Our DFT code, r²SCAN single point with electric field gradients (10 atoms, 4,056 k-points): 3.7 min on 16 vCPUs (Intel Xeon).", "Our DFT code, r²SCAN single point with electric field gradients on a coarser k-mesh as a check (10 atoms, 1,755 k-points): 3.8 min on 16 vCPUs (Intel Xeon).", "Our DFT code, r²SCAN single point (10 atoms, 840 k-points): 23 s on 16 vCPUs (AMD EPYC).", "Together these used 2.1 vCPU-hours."]}}